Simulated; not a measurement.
{"formula": "PdInIrO6", "space_group": "P-31c", "property": "electric field gradients and quadrupole couplings", "method": {"name": "r²SCAN", "program": "dft", "known_error": "These runs use the DFT code's usual PAW data, as the ground state did."}, "notes": ["The gradients are for atoms at rest. Vzz is the tensor's principal value of largest size. A coupling is the size of eQVzz/h, for the isotope's tabulated quadrupole moment Q (Stone, IAEA, INDC(NDS)-0833, 2021).", "Spin–orbit coupling is left out, which can move the gradients at and beside In and Ir. In our tests it moved some heavy elements' by next to nothing, and Bi's in Bi₂Se₃ by over half.", "The gradients are those of the magnetic state, whose order, uneven filling of the orbitals or slight distortion can give a site a gradient or an asymmetry that the structure's symmetry forbids. Where it makes a site's atoms differ, the largest is given. An NQR line leaves out the hyperfine field of that order, which would split it.", "The gradient at Ir depends on how its open d shell is filled, which spin–orbit coupling, left out here, can change. In our tests on four salts of Fe with nearly degenerate d orbitals, the splittings were mostly 1.6 to 3 times too large.", "The remaining notes are on the crystal's structure and ground state.", "Without a U, r²SCAN can turn an insulating oxide or halide with moments into a metal.", "The magnetic orders were compared without spin–orbit coupling, which is strong on Ir, and can change which is lowest.", "r²SCAN can give a metal moments that are too large, or that the real one lacks, and can choose the wrong order."], "caution": "Some of these results are doubtful; see the notes after them.", "structure": {"cell": {"a": 5.157, "c": 9.037}, "sites": [["Pd", "2c", "1/3", "2/3", 0.25], ["In", "2b", 0, 0, 0], ["Ir", "2d", "2/3", "1/3", 0.25], ["O", "12i", 0.0063, 0.3576, 0.6327]], "relaxed_in": "r²SCAN", "starting_structure": "a calculated one from the Alexandria database"}, "values": {"sites": {"Pd": {"Vzz_1e21_V_per_m2": null}, "In": {"Vzz_1e21_V_per_m2": -1.25, "asymmetry": 0.0, "isotope": "115In", "quadrupole_coupling_size_MHz": 23.4, "highest_NQR_line_MHz": 3.9}, "Ir": {"Vzz_1e21_V_per_m2": 20.2, "asymmetry": 0.0, "Vzz_axis": "along c", "isotope": "191Ir", "quadrupole_coupling_size_MHz": 398, "highest_NQR_line_MHz": 199}, "O": {"Vzz_1e21_V_per_m2": -11.0, "asymmetry": 0.29, "isotope": "17O", "quadrupole_coupling_size_MHz": 6.79, "highest_NQR_line_MHz": 2.0}}}, "ground_state": {"method": "r²SCAN", "program": "dft", "energy_above_hull_meV_per_atom": 106, "magnetic_order": "antiferromagnetic", "kind_of_order_is_decided_in_this_method": false}, "notes_on_the_results": {"notes": ["In 10²¹ V/m², Vzz comes out as −1.43 (asymmetry 0.00) at Pd. That isn't given as a value, since it's what is left of large parts that cancel, on which our codes have disagreed.", "By Löwdin's projections in the DFT code, Ir's d orbitals hold 6.75 electrons, and dxy + dx²−y² − (dxz + dyz)/2 − dz² is +0.12, with z along the axis of Vzz. These counts move charge from anions to cations, so they compare only between sites with like neighbours, and to about 0.03 electron. A positive imbalance makes Vzz more positive, but uneven p orbitals, which aren't counted, often outweigh it.", "The gradient at Ir is less sure than the known error says.", "At In and O, a coarser mesh of k-points may change the gradient by up to a quarter, or by 0.04 × 10²¹ V/m² where it is small.", "The remaining notes are on the crystal's structure and ground state.", "The magnetic order is undecided, since the lowest states are too close to rank with confidence.", "The Ir ions lie on a symmetry axis and, by a rough count from the net moment, may have their d level partly filled. Uniform strains that split it led to no clearly lower state, but no run started from a Jahn–Teller distortion that alternates from ion to ion. So r²SCAN could have missed a gap that needs such a distortion, or an order of the orbitals or charges."]}, "run_times": {"this_property": ["r²SCAN single point with electric field gradients (18 atoms, 1,183 k-points, spin-polarised): 6.3 min on 4 vCPUs (Intel Xeon).", "r²SCAN single point with electric field gradients on a coarser k-mesh as a check (18 atoms, 600 k-points, spin-polarised): 2.1 min on 4 vCPUs (Intel Xeon).", "r²SCAN single point (18 atoms, 600 k-points, spin-polarised): 79 s on 16 vCPUs (Intel Xeon).", "Together these used 55 vCPU-minutes."]}}